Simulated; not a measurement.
{"material": "amorphous Pr₀.₆Ge₀.₄O₁.₇ on GaN", "family": "amorphous insulators on GaN and silicon carbide", "design": {"channel": "GaN", "host": "Pr", "guest": "Ge", "share": 0.4, "nitrogen": 0}, "what": "one periodic stack of amorphous Pr₀.₆Ge₀.₄O₁.₇ and GaN(0001), with two interfaces", "formula": "Ga120Pr24Ge16H18N120O77", "method": "Quenched from the melt with the learned potential PET-MAD, and partly relaxed in r²SCAN (our DFT code) with the channel's inner planes held. The barriers use this stack's line-up, HSE06 edges for the channel, and dielectric-dependent PBE0 edges for the vibrating glass. The channel is two mirrored halves, whose backs are capped with hydrogen and face each other across a gap.", "check_against_measurements": {"summary": "Barriers for holes were compared with 18 photoemission values from three groups, mostly of simple oxides on GaN. A change of insulator within one group's values was 0.63 eV off, against 1.03 eV for predicting no change, but among the metal oxides alone it was hardly better than predicting no change. Barriers for electrons failed the same check (1.6 eV off, no better than no change), and oxynitrides, the interface's own dipole and the other properties are unchecked.", "properties": {"barrier for holes": {"bar": "missed, with an error in a change of 0.63 eV, where 0.5 was allowed and predicting no change gives 1.03", "least_change_taken_as_resolved": "0.65 eV"}}, "failed": {"barrier for electrons": "an error in a change of 1.63 eV, against a bar of 0.50 and 1.60 for predicting no change"}}, "known_limit": "Against 12 measured cases on GaN and SiC, ten of this method's conduction edges were within about 0.8 eV, as often high as low. MgO's was about 3 eV too low, and that of an oxide of Al and Ti 1.5 eV too high. So a change in the barrier for electrons between insulators was no better than predicting none. Where our DFT code holds a lanthanide's 4f shell in the core, it uses pslibrary's PAW files with an added f projector. That projector was set by agreement with VASP, so a repeat in VASP isn't wholly independent.", "caveats": ["The learned potential treated Pr as La. DFT has Pr with its 4f shell in the core, so the edges leave out any 4f levels.", "By our own rule, a cell is partly crystallised if its cations' strongest Bragg peak is over half a perfect crystal's. Glassy ones have 0.15 to 0.4 of it, and some lie between.", "The hybrid's gaps of these glasses can miss those of real films by about 2 eV either way. Silica's is 9.9 eV against a measured 8.9 (Afanas'ev and Stesmans, 2000), and MgO's barriers on GaN are 2.3 eV for holes and 0.1 for electrons, against a measured 1.2 and 2.8 (Supardan and colleagues, 2019)."], "quench_ps": 13.8, "partly_crystallised": false, "strongest_bragg_peak_of_the_cations": 0.207, "barriers_ev": {"electrons": 1.264, "holes": 1.08}, "r2scan_gap_at_one_k_point_ev": 2.101, "largest_force_left_ev_angstrom": 0.05, "structure_from_learned_potential": {"lattice_angstrom": [[9.567, 5.524, 0.0], [-9.567, 5.524, 0.0], [0.0, 0.0, 47.744]], "sites_fractional": [["Ga", 0.0039, 0.4941, 0.5881], ["Ga", 0.1659, 0.8322, 0.5855], ["Ga", 0.9985, 0.9974, 0.586], ["Ga", 0.171, 0.3309, 0.5869], ["Ga", 0.3394, 0.6645, 0.5892], ["Ga", 0.3345, 0.1625, 0.5826], ["Ga", 0.5002, 0.4962, 0.5844], ["Ga", 0.6729, 0.8292, 0.5891], ["Ga", 0.497, 0.9903, 0.5917], ["Ga", 0.6611, 0.326, 0.5879], ["Ga", 0.8357, 0.6606, 0.5893], ["Ga", 0.8329, 0.1639, 0.5882], ["N", 0.169, 0.6643, 0.5757], ["N", 0.3359, 0.9959, 0.5734], ["N", 0.1672, 0.1634, 0.5731], ["N", 0.3337, 0.4979, 0.5735], ["N", 0.5055, 0.8302, 0.5752], ["N", 0.5007, 0.3294, 0.5727], ["N", 0.6705, 0.6614, 0.5742], ["N", 0.8334, 0.9987, 0.5744], ["N", 0.6626, 0.1599, 0.5761], ["N", 0.8334, 0.4911, 0.5755], ["N", 0.9971, 0.829, 0.5737], ["N", 0.0019, 0.329, 0.5739], ["Ga", 0.1673, 0.6658, 0.5337], ["Ga", 0.3347, 0.9987, 0.5328], ["Ga", 0.166, 0.1666, 0.5324], ["Ga", 0.3329, 0.5002, 0.5329], ["Ga", 0.5011, 0.8333, 0.5343], ["Ga", 0.501, 0.3334, 0.532], ["Ga", 0.6681, 0.6671, 0.5334], ["Ga", 0.8326, 0.9997, 0.5334], ["Ga", 0.6654, 0.1649, 0.5343], ["Ga", 0.8334, 0.499, 0.5339], ["Ga", 0.999, 0.8323, 0.533], ["Ga", 0.9999, 0.3326, 0.5333], ["N", 0.0, 0.5, 0.5199], ["N", 0.1667, 0.8333, 0.5199], ["N", 0.0, 0.0, 0.5199], ["N", 0.1667, 0.3333, 0.5199], ["N", 0.3333, 0.6667, 0.5199], ["N", 0.3333, 0.1667, 0.5199], ["N", 0.5, 0.5, 0.5199], ["N", 0.6667, 0.8333, 0.5199], ["N", 0.5, 0.0, 0.5199], ["N", 0.6667, 0.3333, 0.5199], ["N", 0.8333, 0.6667, 0.5199], ["N", 0.8333, 0.1667, 0.5199], ["Ga", 0.0, 0.5, 0.4789], ["Ga", 0.1667, 0.8333, 0.4789], ["Ga", 0.0, 0.0, 0.4789], ["Ga", 0.1667, 0.3333, 0.4789], ["Ga", 0.3333, 0.6667, 0.4789], ["Ga", 0.3333, 0.1667, 0.4789], ["Ga", 0.5, 0.5, 0.4789], ["Ga", 0.6667, 0.8333, 0.4789], ["Ga", 0.5, 0.0, 0.4789], ["Ga", 0.6667, 0.3333, 0.4789], ["Ga", 0.8333, 0.6667, 0.4789], ["Ga", 0.8333, 0.1667, 0.4789], ["N", 0.1667, 0.6667, 0.4655], ["N", 0.3333, 1.0, 0.4655], ["N", 0.1667, 0.1667, 0.4655], ["N", 0.3333, 0.5, 0.4655], ["N", 0.5, 0.8333, 0.4655], ["N", 0.5, 0.3333, 0.4655], ["N", 0.6667, 0.6667, 0.4655], ["N", 0.8333, 1.0, 0.4655], ["N", 0.6667, 0.1667, 0.4655], ["N", 0.8333, 0.5, 0.4655], ["N", 0.0, 0.8333, 0.4655], ["N", 1.0, 0.3333, 0.4655], ["Ga", 0.1667, 0.6667, 0.4245], ["Ga", 0.3333, 1.0, 0.4245], ["Ga", 0.1667, 0.1667, 0.4245], ["Ga", 0.3333, 0.5, 0.4245], ["Ga", 0.5, 0.8333, 0.4245], ["Ga", 0.5, 0.3333, 0.4245], ["Ga", 0.6667, 0.6667, 0.4245], ["Ga", 0.8333, 1.0, 0.4245], ["Ga", 0.6667, 0.1667, 0.4245], ["Ga", 0.8333, 0.5, 0.4245], ["Ga", 0.0, 0.8333, 0.4245], ["Ga", 1.0, 0.3333, 0.4245], ["N", 0.0, 0.5, 0.4111], ["N", 0.1667, 0.8333, 0.4111], ["N", 0.0, 0.0, 0.4111], ["N", 0.1667, 0.3333, 0.4111], ["N", 0.3333, 0.6667, 0.4111], ["N", 0.3333, 0.1667, 0.4111], ["N", 0.5, 0.5, 0.4111], ["N", 0.6667, 0.8333, 0.4111], ["N", 0.5, 0.0, 0.4111], ["N", 0.6667, 0.3333, 0.4111], ["N", 0.8333, 0.6667, 0.4111], ["N", 0.8333, 0.1667, 0.4111], ["Ga", 0.0, 0.5, 0.3701], ["Ga", 0.1667, 0.8333, 0.3701], ["Ga", 0.0, 0.0, 0.3701], ["Ga", 0.1667, 0.3333, 0.3701], ["Ga", 0.3333, 0.6667, 0.3701], ["Ga", 0.3333, 0.1667, 0.3701], ["Ga", 0.5, 0.5, 0.3701], ["Ga", 0.6667, 0.8333, 0.3701], ["Ga", 0.5, 0.0, 0.3701], ["Ga", 0.6667, 0.3333, 0.3701], ["Ga", 0.8333, 0.6667, 0.3701], ["Ga", 0.8333, 0.1667, 0.3701], ["N", 0.1667, 0.6667, 0.3567], ["N", 0.3333, 1.0, 0.3567], ["N", 0.1667, 0.1667, 0.3567], ["N", 0.3333, 0.5, 0.3567], ["N", 0.5, 0.8333, 0.3567], ["N", 0.5, 0.3333, 0.3567], ["N", 0.6667, 0.6667, 0.3567], ["N", 0.8333, 1.0, 0.3567], ["N", 0.6667, 0.1667, 0.3567], ["N", 0.8333, 0.5, 0.3567], ["N", 0.0, 0.8333, 0.3567], ["N", 1.0, 0.3333, 0.3567], ["H", 0.3333, 1.0, 0.3353], ["H", 0.1667, 0.1667, 0.3353], ["H", 0.3333, 0.5, 0.3353], ["H", 0.5, 0.8333, 0.3353], ["H", 0.6667, 0.6667, 0.3353], ["H", 0.6667, 0.1667, 0.3353], ["H", 0.8333, 0.5, 0.3353], ["H", 0.0, 0.8333, 0.3353], ["H", 1.0, 0.3333, 0.3353], ["Ga", 0.9904, 0.4954, 0.0001], ["Ga", 0.1623, 0.8313, 0.0016], ["Ga", 0.9973, 0.9945, 0.998], ["Ga", 0.165, 0.3345, 0.9991], ["Ga", 0.3331, 0.6715, 0.001], ["Ga", 0.329, 0.1659, 0.9997], ["Ga", 0.4981, 0.5007, 0.001], ["Ga", 0.6665, 0.837, 0.9985], ["Ga", 0.5, 0.0037, 0.0039], ["Ga", 0.6658, 0.3344, 0.0038], ["Ga", 0.8291, 0.6634, 0.9988], ["Ga", 0.835, 0.1682, 0.0017], ["N", 0.1624, 0.6633, 0.0133], ["N", 0.3308, 0.0008, 0.0137], ["N", 0.1627, 0.1651, 0.0124], ["N", 0.332, 0.5033, 0.0128], ["N", 0.5009, 0.8354, 0.0139], ["N", 0.4947, 0.3323, 0.0144], ["N", 0.6638, 0.6701, 0.0124], ["N", 0.833, 0.9987, 0.0128], ["N", 0.6674, 0.1671, 0.015], ["N", 0.8302, 0.5013, 0.0149], ["N", 0.9965, 0.8304, 0.0134], ["N", 0.9993, 0.3336, 0.0139], ["Ga", 0.1658, 0.6658, 0.0544], ["Ga", 0.3325, 0.0005, 0.0549], ["Ga", 0.1657, 0.1662, 0.0537], ["Ga", 0.3329, 0.5, 0.0542], ["Ga", 0.5008, 0.8328, 0.0549], ["Ga", 0.4987, 0.333, 0.0549], ["Ga", 0.6669, 0.6676, 0.0539], ["Ga", 0.8336, 0.9993, 0.054], ["Ga", 0.6676, 0.167, 0.0556], ["Ga", 0.8339, 0.5013, 0.0551], ["Ga", 0.999, 0.833, 0.0542], ["Ga", 0.0004, 0.3337, 0.0545], ["N", 0.0, 0.5, 0.0678], ["N", 0.1667, 0.8333, 0.0678], ["N", 0.0, 0.0, 0.0678], ["N", 0.1667, 0.3333, 0.0678], ["N", 0.3333, 0.6667, 0.0678], ["N", 0.3333, 0.1667, 0.0678], ["N", 0.5, 0.5, 0.0678], ["N", 0.6667, 0.8333, 0.0678], ["N", 0.5, 0.0, 0.0678], ["N", 0.6667, 0.3333, 0.0678], ["N", 0.8333, 0.6667, 0.0678], ["N", 0.8333, 0.1667, 0.0678], ["Ga", 0.0, 0.5, 0.1088], ["Ga", 0.1667, 0.8333, 0.1088], ["Ga", 0.0, 0.0, 0.1088], ["Ga", 0.1667, 0.3333, 0.1088], ["Ga", 0.3333, 0.6667, 0.1088], ["Ga", 0.3333, 0.1667, 0.1088], ["Ga", 0.5, 0.5, 0.1088], ["Ga", 0.6667, 0.8333, 0.1088], ["Ga", 0.5, 0.0, 0.1088], ["Ga", 0.6667, 0.3333, 0.1088], ["Ga", 0.8333, 0.6667, 0.1088], ["Ga", 0.8333, 0.1667, 0.1088], ["N", 0.1667, 0.6667, 0.1222], ["N", 0.3333, 1.0, 0.1222], ["N", 0.1667, 0.1667, 0.1222], ["N", 0.3333, 0.5, 0.1222], ["N", 0.5, 0.8333, 0.1222], ["N", 0.5, 0.3333, 0.1222], ["N", 0.6667, 0.6667, 0.1222], ["N", 0.8333, 1.0, 0.1222], ["N", 0.6667, 0.1667, 0.1222], ["N", 0.8333, 0.5, 0.1222], ["N", 0.0, 0.8333, 0.1222], ["N", 1.0, 0.3333, 0.1222], ["Ga", 0.1667, 0.6667, 0.1632], ["Ga", 0.3333, 1.0, 0.1632], ["Ga", 0.1667, 0.1667, 0.1632], ["Ga", 0.3333, 0.5, 0.1632], ["Ga", 0.5, 0.8333, 0.1632], ["Ga", 0.5, 0.3333, 0.1632], ["Ga", 0.6667, 0.6667, 0.1632], ["Ga", 0.8333, 1.0, 0.1632], ["Ga", 0.6667, 0.1667, 0.1632], ["Ga", 0.8333, 0.5, 0.1632], ["Ga", 0.0, 0.8333, 0.1632], ["Ga", 1.0, 0.3333, 0.1632], ["N", 0.0, 0.5, 0.1766], ["N", 0.1667, 0.8333, 0.1766], ["N", 0.0, 0.0, 0.1766], ["N", 0.1667, 0.3333, 0.1766], ["N", 0.3333, 0.6667, 0.1766], ["N", 0.3333, 0.1667, 0.1766], ["N", 0.5, 0.5, 0.1766], ["N", 0.6667, 0.8333, 0.1766], ["N", 0.5, 0.0, 0.1766], ["N", 0.6667, 0.3333, 0.1766], ["N", 0.8333, 0.6667, 0.1766], ["N", 0.8333, 0.1667, 0.1766], ["Ga", 0.0, 0.5, 0.2176], ["Ga", 0.1667, 0.8333, 0.2176], ["Ga", 0.0, 0.0, 0.2176], ["Ga", 0.1667, 0.3333, 0.2176], ["Ga", 0.3333, 0.6667, 0.2176], ["Ga", 0.3333, 0.1667, 0.2176], ["Ga", 0.5, 0.5, 0.2176], ["Ga", 0.6667, 0.8333, 0.2176], ["Ga", 0.5, 0.0, 0.2176], ["Ga", 0.6667, 0.3333, 0.2176], ["Ga", 0.8333, 0.6667, 0.2176], ["Ga", 0.8333, 0.1667, 0.2176], ["N", 0.1667, 0.6667, 0.231], ["N", 0.3333, 1.0, 0.231], ["N", 0.1667, 0.1667, 0.231], ["N", 0.3333, 0.5, 0.231], ["N", 0.5, 0.8333, 0.231], ["N", 0.5, 0.3333, 0.231], ["N", 0.6667, 0.6667, 0.231], ["N", 0.8333, 1.0, 0.231], ["N", 0.6667, 0.1667, 0.231], ["N", 0.8333, 0.5, 0.231], ["N", 0.0, 0.8333, 0.231], ["N", 1.0, 0.3333, 0.231], ["H", 0.3333, 1.0, 0.2524], ["H", 0.1667, 0.1667, 0.2524], ["H", 0.3333, 0.5, 0.2524], ["H", 0.5, 0.8333, 0.2524], ["H", 0.6667, 0.6667, 0.2524], ["H", 0.6667, 0.1667, 0.2524], ["H", 0.8333, 0.5, 0.2524], ["H", 0.0, 0.8333, 0.2524], ["H", 1.0, 0.3333, 0.2524], ["O", 0.4588, 0.9545, 0.6284], ["Pr", 0.861, 0.0786, 0.8023], ["O", 0.685, 0.3435, 0.7655], ["O", 0.85, 0.1843, 0.6269], ["O", 0.7347, 0.9331, 0.8379], ["O", 0.2396, 0.234, 0.8955], ["O", 0.3961, 0.9764, 0.6909], ["Ge", 0.6662, 0.0191, 0.9474], ["O", 0.1458, 0.98, 0.6717], ["Pr", 0.5297, 0.6567, 0.653], ["O", 0.7177, 0.5802, 0.6768], ["O", 0.3256, 0.8786, 0.9132], ["Ge", 0.9643, 0.5385, 0.8704], ["O", 0.9917, 0.4242, 0.7898], ["O", 0.6556, 0.8613, 0.958], ["O", 0.0308, 0.1634, 0.8452], ["O", 0.4017, 0.7233, 0.767], ["Ge", 0.5043, 0.3327, 0.9512], ["O", 0.0118, 0.2963, 0.6756], ["Pr", 0.1776, 0.6693, 0.7876], ["Pr", 0.2482, 0.3973, 0.7025], ["O", 0.9652, 0.9494, 0.8867], ["O", 0.4318, 0.4436, 0.731], ["Ge", 0.8579, 0.7603, 0.7411], ["O", 0.1853, 0.8852, 0.7997], ["Pr", 0.0677, 0.1619, 0.9293], ["Pr", 0.1507, 0.5209, 0.9344], ["O", 0.8726, 0.6085, 0.7336], ["Pr", 0.9567, 0.7777, 0.9282], ["O", 0.9611, 0.9007, 0.8271], ["O", 0.6714, 0.9147, 0.776], ["Ge", 0.025, 0.3657, 0.7582], ["O", 0.4073, 0.2231, 0.783], ["O", 0.1319, 0.1694, 0.715], ["O", 0.3456, 0.1816, 0.96], ["O", 0.6506, 0.0423, 0.718], ["O", 0.7159, 0.8582, 0.6876], ["O", 0.4267, 0.3395, 0.6749], ["O", 0.5028, 0.5395, 0.8681], ["O", 0.2042, 0.4226, 0.7592], ["Pr", 0.2042, 0.0101, 0.7178], ["Pr", 0.6247, 0.4435, 0.7152], ["Ge", 0.0147, 0.3111, 0.6388], ["O", 0.1836, 0.8396, 0.9627], ["O", 0.3305, 0.1657, 0.6243], ["O", 0.9907, 0.5861, 0.9066], ["Pr", 0.5515, 0.79, 0.7236], ["O", 0.8794, 0.6106, 0.8519], ["Ge", 0.3371, 0.858, 0.9485], ["O", 0.9192, 0.1882, 0.7526], ["O", 0.8141, 0.1594, 0.9628], ["O", 0.6776, 0.6772, 0.7429], ["O", 0.3542, 0.6577, 0.6274], ["O", 0.5007, 0.9985, 0.9629], ["Ge", 0.5255, 0.1932, 0.7639], ["Pr", 0.7816, 0.4155, 0.814], ["O", 0.9442, 0.872, 0.7705], ["O", 0.4839, 0.0232, 0.7762], ["Pr", 0.1979, 0.3873, 0.8676], ["Pr", 0.2973, 0.7945, 0.6559], ["O", 0.589, 0.8264, 0.8885], ["Ge", 0.4892, 0.4276, 0.8409], ["O", 0.6735, 0.0999, 0.9162], ["O", 0.023, 0.4627, 0.7279], ["O", 0.5017, 0.2804, 0.8497], ["O", 0.162, 0.346, 0.9612], ["O", 0.3205, 0.5821, 0.9005], ["O", 0.9468, 0.6448, 0.7956], ["Ge", 0.0062, 0.8209, 0.8001], ["O", 0.6204, 0.3206, 0.6278], ["Pr", 0.7444, 0.7428, 0.8581], ["O", 0.0181, 0.4716, 0.6277], ["Pr", 0.3899, 0.0613, 0.8222], ["O", 0.8335, 0.3576, 0.8718], ["O", 0.0211, 0.0064, 0.6252], ["O", 0.1669, 0.8617, 0.6242], ["Pr", 0.8905, 0.091, 0.706], ["O", 0.1568, 0.7628, 0.7409], ["O", 0.6693, 0.275, 0.688], ["Ge", 0.557, 0.1107, 0.702], ["O", 0.8599, 0.6447, 0.6269], ["O", 0.3278, 0.3879, 0.8249], ["O", 0.2173, 0.0319, 0.8551], ["O", 0.3853, 0.6537, 0.6906], ["O", 0.7527, 0.686, 0.9041], ["Pr", 0.833, 0.464, 0.6558], ["O", 0.5568, 0.3416, 0.9166], ["Pr", 0.5482, 0.6446, 0.9195], ["Pr", 0.4187, 0.4605, 0.7779], ["O", 0.9474, 0.8796, 0.7144], ["O", 0.495, 0.4804, 0.9619], ["O", 0.9605, 0.4749, 0.9625], ["O", 0.4711, 0.1693, 0.7285], ["O", 0.3469, 0.7104, 0.9613], ["Pr", 0.7989, 0.358, 0.9261], ["O", 0.6164, 0.5231, 0.8151], ["O", 0.1252, 0.5723, 0.8549], ["O", 0.7362, 0.1818, 0.8197], ["O", 0.1647, 0.3193, 0.6258], ["O", 0.4067, 0.8312, 0.8174], ["Pr", 0.3868, 0.1378, 0.8929], ["O", 0.0261, 0.3236, 0.9071], ["O", 0.8166, 0.6523, 0.9614], ["O", 0.0395, 0.648, 0.6845], ["O", 0.7069, 0.8108, 0.6261], ["O", 0.4799, 0.0251, 0.8643], ["Ge", 0.0334, 0.626, 0.7204], ["Pr", 0.7219, 0.0923, 0.8662], ["Ge", 0.058, 0.0278, 0.8562], ["O", 0.6436, 0.3185, 0.9657], ["Ge", 0.4716, 0.3237, 0.6408], ["O", 0.4795, 0.4654, 0.623], ["Pr", 0.3826, 0.7787, 0.8712], ["Ge", 0.5087, 0.8772, 0.7866], ["O", 0.9946, 0.9757, 0.9599], ["Pr", 0.8745, 0.8094, 0.6611], ["Ge", 0.1754, 0.0155, 0.6366]]}, "structure_after_r2scan": {"lattice_angstrom": [[9.567, 5.524, 0.0], [-9.567, 5.524, 0.0], [0.0, 0.0, 47.744]], "sites_fractional": [["Ga", 0.0025, 0.4951, 0.5879], ["Ga", 0.1675, 0.8331, 0.5858], ["Ga", 0.0002, 0.9993, 0.5855], ["Ga", 0.1706, 0.3332, 0.5875], ["Ga", 0.3394, 0.6666, 0.5897], ["Ga", 0.3358, 0.1645, 0.583], ["Ga", 0.5006, 0.4968, 0.5848], ["Ga", 0.6711, 0.8297, 0.5899], ["Ga", 0.4999, 0.9939, 0.5911], ["Ga", 0.664, 0.3288, 0.5882], ["Ga", 0.8373, 0.6648, 0.5895], ["Ga", 0.8348, 0.1644, 0.5887], ["N", 0.169, 0.6649, 0.5756], ["N", 0.3366, 0.9979, 0.5734], ["N", 0.1691, 0.1667, 0.5733], ["N", 0.3344, 0.4997, 0.5738], ["N", 0.5054, 0.8315, 0.5752], ["N", 0.5023, 0.3305, 0.5728], ["N", 0.6705, 0.663, 0.5744], ["N", 0.8331, 0.9981, 0.5746], ["N", 0.6663, 0.1634, 0.576], ["N", 0.8339, 0.4947, 0.5755], ["N", 0.9999, 0.8313, 0.5735], ["N", 0.002, 0.3303, 0.5738], ["Ga", 0.1674, 0.6659, 0.5339], ["Ga", 0.3347, 0.999, 0.5329], ["Ga", 0.1664, 0.1672, 0.5326], ["Ga", 0.3329, 0.5005, 0.5333], ["Ga", 0.5011, 0.8333, 0.5345], ["Ga", 0.5013, 0.3336, 0.5322], ["Ga", 0.6682, 0.6675, 0.5337], ["Ga", 0.8322, 0.9995, 0.5336], ["Ga", 0.6661, 0.1656, 0.5344], ["Ga", 0.8334, 0.4995, 0.5341], ["Ga", 0.9994, 0.8324, 0.5331], ["Ga", 0.9999, 0.3327, 0.5334], ["N", 0.0, 0.5, 0.5199], ["N", 0.1667, 0.8333, 0.5199], ["N", 0.0, 0.0, 0.5199], ["N", 0.1667, 0.3333, 0.5199], ["N", 0.3333, 0.6667, 0.5199], ["N", 0.3333, 0.1667, 0.5199], ["N", 0.5, 0.5, 0.5199], ["N", 0.6667, 0.8333, 0.5199], ["N", 0.5, 0.0, 0.5199], ["N", 0.6667, 0.3333, 0.5199], ["N", 0.8333, 0.6667, 0.5199], ["N", 0.8333, 0.1667, 0.5199], ["Ga", 0.0, 0.5, 0.4789], ["Ga", 0.1667, 0.8333, 0.4789], ["Ga", 0.0, 0.0, 0.4789], ["Ga", 0.1667, 0.3333, 0.4789], ["Ga", 0.3333, 0.6667, 0.4789], ["Ga", 0.3333, 0.1667, 0.4789], ["Ga", 0.5, 0.5, 0.4789], ["Ga", 0.6667, 0.8333, 0.4789], ["Ga", 0.5, 0.0, 0.4789], ["Ga", 0.6667, 0.3333, 0.4789], ["Ga", 0.8333, 0.6667, 0.4789], ["Ga", 0.8333, 0.1667, 0.4789], ["N", 0.1667, 0.6667, 0.4655], ["N", 0.3333, 1.0, 0.4655], ["N", 0.1667, 0.1667, 0.4655], ["N", 0.3333, 0.5, 0.4655], ["N", 0.5, 0.8333, 0.4655], ["N", 0.5, 0.3333, 0.4655], ["N", 0.6667, 0.6667, 0.4655], ["N", 0.8333, 1.0, 0.4655], ["N", 0.6667, 0.1667, 0.4655], ["N", 0.8333, 0.5, 0.4655], ["N", 0.0, 0.8333, 0.4655], ["N", 1.0, 0.3333, 0.4655], ["Ga", 0.1667, 0.6667, 0.4245], ["Ga", 0.3333, 1.0, 0.4245], ["Ga", 0.1667, 0.1667, 0.4245], ["Ga", 0.3333, 0.5, 0.4245], ["Ga", 0.5, 0.8333, 0.4245], ["Ga", 0.5, 0.3333, 0.4245], ["Ga", 0.6667, 0.6667, 0.4245], ["Ga", 0.8333, 1.0, 0.4245], ["Ga", 0.6667, 0.1667, 0.4245], ["Ga", 0.8333, 0.5, 0.4245], ["Ga", 0.0, 0.8333, 0.4245], ["Ga", 1.0, 0.3333, 0.4245], ["N", 0.0, 0.5, 0.4111], ["N", 0.1667, 0.8333, 0.4111], ["N", 0.0, 0.0, 0.4111], ["N", 0.1667, 0.3333, 0.4111], ["N", 0.3333, 0.6667, 0.4111], ["N", 0.3333, 0.1667, 0.4111], ["N", 0.5, 0.5, 0.4111], ["N", 0.6667, 0.8333, 0.4111], ["N", 0.5, 0.0, 0.4111], ["N", 0.6667, 0.3333, 0.4111], ["N", 0.8333, 0.6667, 0.4111], ["N", 0.8333, 0.1667, 0.4111], ["Ga", 0.0, 0.5, 0.3701], ["Ga", 0.1667, 0.8333, 0.3701], ["Ga", 0.0, 0.0, 0.3701], ["Ga", 0.1667, 0.3333, 0.3701], ["Ga", 0.3333, 0.6667, 0.3701], ["Ga", 0.3333, 0.1667, 0.3701], ["Ga", 0.5, 0.5, 0.3701], ["Ga", 0.6667, 0.8333, 0.3701], ["Ga", 0.5, 0.0, 0.3701], ["Ga", 0.6667, 0.3333, 0.3701], ["Ga", 0.8333, 0.6667, 0.3701], ["Ga", 0.8333, 0.1667, 0.3701], ["N", 0.1667, 0.6667, 0.3567], ["N", 0.3333, 1.0, 0.3567], ["N", 0.1667, 0.1667, 0.3567], ["N", 0.3333, 0.5, 0.3567], ["N", 0.5, 0.8333, 0.3567], ["N", 0.5, 0.3333, 0.3567], ["N", 0.6667, 0.6667, 0.3567], ["N", 0.8333, 1.0, 0.3567], ["N", 0.6667, 0.1667, 0.3567], ["N", 0.8333, 0.5, 0.3567], ["N", 0.0, 0.8333, 0.3567], ["N", 1.0, 0.3333, 0.3567], ["H", 0.3333, 1.0, 0.3353], ["H", 0.1667, 0.1667, 0.3353], ["H", 0.3333, 0.5, 0.3353], ["H", 0.5, 0.8333, 0.3353], ["H", 0.6667, 0.6667, 0.3353], ["H", 0.6667, 0.1667, 0.3353], ["H", 0.8333, 0.5, 0.3353], ["H", 0.0, 0.8333, 0.3353], ["H", 1.0, 0.3333, 0.3353], ["Ga", 0.9905, 0.497, 0.9998], ["Ga", 0.1622, 0.8333, 0.0011], ["Ga", 0.9979, 0.9974, 0.9973], ["Ga", 0.1656, 0.3376, 0.9984], ["Ga", 0.3332, 0.6741, 0.0003], ["Ga", 0.3297, 0.1685, 0.999], ["Ga", 0.4989, 0.5037, 0.0005], ["Ga", 0.6667, 0.8395, 0.998], ["Ga", 0.5003, 0.0057, 0.0034], ["Ga", 0.6664, 0.3364, 0.0034], ["Ga", 0.8295, 0.6648, 0.9987], ["Ga", 0.8355, 0.1701, 0.001], ["N", 0.163, 0.6658, 0.0131], ["N", 0.3313, 0.0031, 0.0134], ["N", 0.1638, 0.168, 0.012], ["N", 0.3327, 0.5061, 0.0125], ["N", 0.5011, 0.8375, 0.0136], ["N", 0.4953, 0.3349, 0.014], ["N", 0.6643, 0.6728, 0.0123], ["N", 0.8331, 0.0005, 0.0125], ["N", 0.6678, 0.1688, 0.0146], ["N", 0.8305, 0.5025, 0.015], ["N", 0.9972, 0.8333, 0.0132], ["N", 0.9997, 0.3349, 0.0138], ["Ga", 0.1658, 0.666, 0.0542], ["Ga", 0.3325, 0.0009, 0.0546], ["Ga", 0.1657, 0.1666, 0.0533], ["Ga", 0.3329, 0.5004, 0.0539], ["Ga", 0.5008, 0.8331, 0.0546], ["Ga", 0.4986, 0.3333, 0.0546], ["Ga", 0.6669, 0.668, 0.0537], ["Ga", 0.8337, 0.9995, 0.0537], ["Ga", 0.6677, 0.1672, 0.0552], ["Ga", 0.8339, 0.5013, 0.0549], ["Ga", 0.999, 0.8334, 0.0539], ["Ga", 0.0004, 0.3338, 0.0543], ["N", 0.0, 0.5, 0.0678], ["N", 0.1667, 0.8333, 0.0678], ["N", 0.0, 0.0, 0.0678], ["N", 0.1667, 0.3333, 0.0678], ["N", 0.3333, 0.6667, 0.0678], ["N", 0.3333, 0.1667, 0.0678], ["N", 0.5, 0.5, 0.0678], ["N", 0.6667, 0.8333, 0.0678], ["N", 0.5, 0.0, 0.0678], ["N", 0.6667, 0.3333, 0.0678], ["N", 0.8333, 0.6667, 0.0678], ["N", 0.8333, 0.1667, 0.0678], ["Ga", 0.0, 0.5, 0.1088], ["Ga", 0.1667, 0.8333, 0.1088], ["Ga", 0.0, 0.0, 0.1088], ["Ga", 0.1667, 0.3333, 0.1088], ["Ga", 0.3333, 0.6667, 0.1088], ["Ga", 0.3333, 0.1667, 0.1088], ["Ga", 0.5, 0.5, 0.1088], ["Ga", 0.6667, 0.8333, 0.1088], ["Ga", 0.5, 0.0, 0.1088], ["Ga", 0.6667, 0.3333, 0.1088], ["Ga", 0.8333, 0.6667, 0.1088], ["Ga", 0.8333, 0.1667, 0.1088], ["N", 0.1667, 0.6667, 0.1222], ["N", 0.3333, 1.0, 0.1222], ["N", 0.1667, 0.1667, 0.1222], ["N", 0.3333, 0.5, 0.1222], ["N", 0.5, 0.8333, 0.1222], ["N", 0.5, 0.3333, 0.1222], ["N", 0.6667, 0.6667, 0.1222], ["N", 0.8333, 1.0, 0.1222], ["N", 0.6667, 0.1667, 0.1222], ["N", 0.8333, 0.5, 0.1222], ["N", 0.0, 0.8333, 0.1222], ["N", 1.0, 0.3333, 0.1222], ["Ga", 0.1667, 0.6667, 0.1632], ["Ga", 0.3333, 1.0, 0.1632], ["Ga", 0.1667, 0.1667, 0.1632], ["Ga", 0.3333, 0.5, 0.1632], ["Ga", 0.5, 0.8333, 0.1632], ["Ga", 0.5, 0.3333, 0.1632], ["Ga", 0.6667, 0.6667, 0.1632], ["Ga", 0.8333, 1.0, 0.1632], ["Ga", 0.6667, 0.1667, 0.1632], ["Ga", 0.8333, 0.5, 0.1632], ["Ga", 0.0, 0.8333, 0.1632], ["Ga", 1.0, 0.3333, 0.1632], ["N", 0.0, 0.5, 0.1766], ["N", 0.1667, 0.8333, 0.1766], ["N", 0.0, 0.0, 0.1766], ["N", 0.1667, 0.3333, 0.1766], ["N", 0.3333, 0.6667, 0.1766], ["N", 0.3333, 0.1667, 0.1766], ["N", 0.5, 0.5, 0.1766], ["N", 0.6667, 0.8333, 0.1766], ["N", 0.5, 0.0, 0.1766], ["N", 0.6667, 0.3333, 0.1766], ["N", 0.8333, 0.6667, 0.1766], ["N", 0.8333, 0.1667, 0.1766], ["Ga", 0.0, 0.5, 0.2176], ["Ga", 0.1667, 0.8333, 0.2176], ["Ga", 0.0, 0.0, 0.2176], ["Ga", 0.1667, 0.3333, 0.2176], ["Ga", 0.3333, 0.6667, 0.2176], ["Ga", 0.3333, 0.1667, 0.2176], ["Ga", 0.5, 0.5, 0.2176], ["Ga", 0.6667, 0.8333, 0.2176], ["Ga", 0.5, 0.0, 0.2176], ["Ga", 0.6667, 0.3333, 0.2176], ["Ga", 0.8333, 0.6667, 0.2176], ["Ga", 0.8333, 0.1667, 0.2176], ["N", 0.1667, 0.6667, 0.231], ["N", 0.3333, 1.0, 0.231], ["N", 0.1667, 0.1667, 0.231], ["N", 0.3333, 0.5, 0.231], ["N", 0.5, 0.8333, 0.231], ["N", 0.5, 0.3333, 0.231], ["N", 0.6667, 0.6667, 0.231], ["N", 0.8333, 1.0, 0.231], ["N", 0.6667, 0.1667, 0.231], ["N", 0.8333, 0.5, 0.231], ["N", 0.0, 0.8333, 0.231], ["N", 1.0, 0.3333, 0.231], ["H", 0.3333, 1.0, 0.2524], ["H", 0.1667, 0.1667, 0.2524], ["H", 0.3333, 0.5, 0.2524], ["H", 0.5, 0.8333, 0.2524], ["H", 0.6667, 0.6667, 0.2524], ["H", 0.6667, 0.1667, 0.2524], ["H", 0.8333, 0.5, 0.2524], ["H", 0.0, 0.8333, 0.2524], ["H", 1.0, 0.3333, 0.2524], ["O", 0.4744, 0.9731, 0.628], ["Pr", 0.8561, 0.0866, 0.803], ["O", 0.6865, 0.3798, 0.7669], ["O", 0.8569, 0.1765, 0.6271], ["O", 0.7217, 0.9459, 0.8384], ["O", 0.2326, 0.2407, 0.8947], ["O", 0.408, 0.0195, 0.6882], ["Ge", 0.6655, 0.0236, 0.9462], ["O", 0.1388, 0.9817, 0.6712], ["Pr", 0.5207, 0.6446, 0.654], ["O", 0.7161, 0.6046, 0.6764], ["O", 0.3283, 0.8899, 0.9125], ["Ge", 0.9658, 0.5561, 0.8722], ["O", 0.0086, 0.4694, 0.7926], ["O", 0.6521, 0.8639, 0.9573], ["O", 0.0297, 0.1784, 0.8452], ["O", 0.3957, 0.7677, 0.7613], ["Ge", 0.5065, 0.339, 0.9507], ["O", 0.0091, 0.3171, 0.6766], ["Pr", 0.1795, 0.7113, 0.7832], ["Pr", 0.2366, 0.4403, 0.711], ["O", 0.9642, 0.9666, 0.8879], ["O", 0.4384, 0.479, 0.7314], ["Ge", 0.8686, 0.7909, 0.7407], ["O", 0.181, 0.9168, 0.7981], ["Pr", 0.0645, 0.1718, 0.9287], ["Pr", 0.1498, 0.5274, 0.9339], ["O", 0.8814, 0.6371, 0.7317], ["Pr", 0.955, 0.7876, 0.929], ["O", 0.955, 0.9195, 0.8284], ["O", 0.6667, 0.9266, 0.7758], ["Ge", 0.0346, 0.3953, 0.763], ["O", 0.4086, 0.2442, 0.784], ["O", 0.1403, 0.2049, 0.7142], ["O", 0.3476, 0.1872, 0.9594], ["O", 0.6514, 0.0618, 0.7186], ["O", 0.7316, 0.894, 0.6879], ["O", 0.4438, 0.3447, 0.6755], ["O", 0.5168, 0.5616, 0.8697], ["O", 0.2092, 0.4332, 0.7629], ["Pr", 0.2192, 0.0501, 0.7153], ["Pr", 0.6289, 0.4702, 0.7158], ["Ge", 0.012, 0.3171, 0.6398], ["O", 0.1824, 0.845, 0.9621], ["O", 0.334, 0.1678, 0.6246], ["O", 0.9913, 0.5995, 0.9087], ["Pr", 0.5642, 0.812, 0.7233], ["O", 0.8901, 0.6336, 0.8523], ["Ge", 0.3363, 0.8641, 0.9478], ["O", 0.9215, 0.2233, 0.7545], ["O", 0.8155, 0.1598, 0.9621], ["O", 0.6879, 0.7026, 0.7413], ["O", 0.354, 0.6662, 0.6279], ["O", 0.5001, 0.0018, 0.9625], ["Ge", 0.5336, 0.2224, 0.7652], ["Pr", 0.794, 0.4467, 0.8149], ["O", 0.9375, 0.8999, 0.7713], ["O", 0.4993, 0.0596, 0.779], ["Pr", 0.1901, 0.4002, 0.8675], ["Pr", 0.3187, 0.8181, 0.6572], ["O", 0.5926, 0.8412, 0.8902], ["Ge", 0.4909, 0.4451, 0.8428], ["O", 0.6721, 0.1121, 0.916], ["O", 0.0673, 0.5211, 0.7339], ["O", 0.4919, 0.2908, 0.8506], ["O", 0.1655, 0.3549, 0.9606], ["O", 0.3209, 0.5908, 0.9], ["O", 0.9425, 0.6725, 0.794], ["Ge", 0.0007, 0.8463, 0.8004], ["O", 0.6316, 0.3314, 0.628], ["Pr", 0.7468, 0.7645, 0.8601], ["O", 0.0013, 0.4675, 0.6272], ["Pr", 0.3838, 0.0764, 0.8224], ["O", 0.8293, 0.3773, 0.8729], ["O", 0.0259, 0.0081, 0.6242], ["O", 0.178, 0.8652, 0.6245], ["Pr", 0.8974, 0.1174, 0.7076], ["O", 0.1617, 0.813, 0.7377], ["O", 0.6882, 0.3075, 0.6905], ["Ge", 0.5676, 0.1406, 0.7027], ["O", 0.8656, 0.6631, 0.627], ["O", 0.3323, 0.4156, 0.8269], ["O", 0.2127, 0.0395, 0.8557], ["O", 0.3924, 0.6782, 0.6901], ["O", 0.7555, 0.7013, 0.9051], ["Pr", 0.8405, 0.4898, 0.657], ["O", 0.5579, 0.3482, 0.9161], ["Pr", 0.5452, 0.6528, 0.9197], ["Pr", 0.4269, 0.467, 0.7799], ["O", 0.9587, 0.9136, 0.7147], ["O", 0.4971, 0.4871, 0.9613], ["O", 0.9614, 0.4764, 0.9625], ["O", 0.4797, 0.196, 0.7297], ["O", 0.3428, 0.7138, 0.9605], ["Pr", 0.8004, 0.3659, 0.9262], ["O", 0.618, 0.5349, 0.8164], ["O", 0.1273, 0.5848, 0.8585], ["O", 0.7581, 0.2137, 0.8199], ["O", 0.1634, 0.3294, 0.6262], ["O", 0.3957, 0.8454, 0.8151], ["Pr", 0.3867, 0.1491, 0.8925], ["O", 0.014, 0.3295, 0.9072], ["O", 0.8168, 0.6506, 0.9616], ["O", 0.0509, 0.6571, 0.6837], ["O", 0.6945, 0.809, 0.6273], ["O", 0.48, 0.0386, 0.8633], ["Ge", 0.0453, 0.6615, 0.7197], ["Pr", 0.7212, 0.115, 0.8656], ["Ge", 0.059, 0.0457, 0.8575], ["O", 0.644, 0.3222, 0.9653], ["Ge", 0.4782, 0.3243, 0.6414], ["O", 0.4767, 0.4621, 0.6231], ["Pr", 0.3881, 0.7932, 0.871], ["Ge", 0.5055, 0.8999, 0.785], ["O", 0.9967, 0.9835, 0.9592], ["Pr", 0.8718, 0.8343, 0.6611], ["Ge", 0.1781, 0.0156, 0.6365]]}, "definitions": "The barrier for holes is the channel's valence edge less the insulator's, and that for electrons is the insulator's conduction edge less the channel's. By our own rule, the glass's valence edge passes over one filled level for every 20 anions, which in oxides usually puts it 0.2 to 0.7 eV under the highest, and with nitrogen can put it further. Its conduction edge passes over up to as many empty levels that are spread over fewer than ten atoms.", "run_times": ["r²SCAN and HSE06 on the channel's crystal in our DFT code (4 atoms): 11 s on 16 vCPUs (Intel Xeon).", "melt, quench and vibrations of the glass with PET-MAD, 6 runs (100 atoms): 1,585 to 2,849 s each on 4 vCPUs (AMD EPYC).", "r²SCAN relaxation of the glass in our DFT code, 6 runs (100 atoms): 306 to 564 s each on 16 vCPUs (Intel Xeon).", "levels of the glass in our DFT code, once with HSE06 and twice with dielectric-dependent PBE0, 6 runs (100 atoms): 336 to 656 s each on 16 vCPUs (Intel Xeon).", "melt and quench of the insulator on the channel with PET-MAD, 10 runs (285 atoms): 837 to 1,664 s each on 16 vCPUs (AMD EPYC, Intel Xeon).", "r²SCAN relaxation of the stack in our DFT code, 10 runs (375 atoms): 678 to 1,646 s each on 16 vCPUs (Intel Xeon)."]}